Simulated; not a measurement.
{"material": "Y₂In on GaN(0001)", "family": "contacts to nitride semiconductors", "design": {"semiconductor": "GaN", "face": "(0001)", "contact": "Y2In"}, "name": "Y₂In on GaN(0001)", "semiconductor": "GaN", "semiconductor_face": "(0001)", "contact": "Y2In", "contact_structure": "relaxed from COD 1539401", "contact_space_group": "P6_3/mmc", "spin": "none, so any magnetic order is left out", "terminating_element": null, "segregated_element": null, "method": "Periodic cells of alternating semiconductor and contact, each with two interfaces and its own orientation of the contact, which takes the strain. The learned potential PET-MAD chose each cell's endings and arrangement. Our DFT code then relaxed all but the semiconductor's middle in r²SCAN (PAW, 480 eV). A barrier joins r²SCAN's Fermi level to the bulk's HSE06 band edges through the electrostatic potential in that middle, with spin–orbit coupling in the valence edge. It is the named face's, and the interface energy is the mean of that face's and the opposite one's. The interface energy is against the bulk semiconductor and the strained contact, whose strain energy is the learned potential's, at the chemical potentials given, which are in the middle of any range that is left free, and against the pure element for any added atoms. That with no reservoir has each cell at the potentials that favour it least, of those that the two crystals allow. A relaxation has settled once its forces are under 0.12 eV/Å and the next step promises under 0.03 eV, or once they are under 0.35 eV/Å and two steps have gained under 0.03 eV.", "check_against_measurements": {"summary": "This method failed its comparison with measurements on such contacts. Against published electron barriers of 13 contacts on GaN and AlN, it was 1.16 eV off (root mean square), though studies of n-type and p-type layers differ by more than that among themselves. Within one study, the difference between two contacts was 1.00 eV off, which is worse than the 0.42 eV of predicting none. AlGaN₂, BN, most compounds and interface energies are unchecked. That comparison came before the search was made to favour stoichiometric faces, and a rerun of most of its cases was still worse than predicting none. The calculated gaps of GaN and AlN are 3.15 and 5.61 eV, against a measured 3.43 (Liu et al., MRS Proceedings) and 6.02 (Physical Review B 82, 075208, 2010). So these values are this method's, and aren't known to be a real contact's.", "properties": {}}, "notes": ["on this polar face the barrier is rough, as the potential's slope in the semiconductor's middle is followed in a straight line to the face", "every interface is clean and at 0 K; the search lets the outer 3 to 4 Å of each crystal mix, which for a reactive metal can take up most or all of the contact, as that may be only 11 Å thick", "the search is short and can miss the lowest arrangement, and the barriers have no image lowering or band bending", "the k-mesh is shifted to leave out the zone's centre, so states at a band's very edge aren't sampled; a negative barrier means that the Fermi level lies in the band, and its size is rough", "VASP supplied the band edges' small steps from the k-mesh to the true extrema, and the spin–orbit shift", "in choosing the cells, any more or less N than a stoichiometric face has was priced at whichever end of the semiconductor's range of chemical potentials favours it least", "the search could add or remove outer atoms, so the element that meets the contact needn't be the one that usually ends this face"], "caution": "Some of these results are doubtful; see the notes after them.", "electron_barrier_eV": 0.9, "hole_barrier_eV": 2.25, "hse06_band_gap_eV": 3.15, "interface_energy_J_per_m2": -0.46, "interface_energy_with_no_reservoir_J_per_m2": 0.29, "values_are": "means over the cells", "cells_without_a_result": 0, "barrier_standard_error_eV": 0.16, "barrier_standard_error_is": "from the 0.27 eV by which such a contact's cells usually scatter", "chemical_potentials_against_the_elements_eV": {"Ga": -0.65, "N": -0.65, "Y": -0.38, "In": -0.76}, "cells": [{"contact_face": "(10-11)", "contact_strains_percent": [2.4, -3.1], "area_angstrom2": 44.0, "formula": "Ga44In6N47Y14", "electron_barrier_eV": 0.79, "hole_barrier_eV": 2.37, "interface_energy_J_per_m2": -0.32, "rough_electron_barrier_at_the_opposite_face_eV": 0.1, "depth_of_the_deepest_atom_whose_bonding_differs_from_the_bulks_angstrom": 5.2, "k_mesh": [6, 4, 1], "largest_force_eV_per_angstrom": 0.142, "relaxation_settled": true, "thickest_mixed_layer_angstrom": 3.9, "contact_atoms": 20, "contact_atoms_over_3.6_angstrom_from_the_semiconductors": 3, "structure_from_the_learned_potential": {"lattice_angstrom": [[0.0, 5.523, 0.0], [-7.971, -2.761, 0.0], [-3.94, -2.566, 36.259]], "species": ["In", "Ga", "In", "N", "Y", "Y", "Y", "N", "N", "N", "N", "N", "Ga", "Ga", "Ga", "Ga", "Ga", "N", "N", "N", "N", "N", "Ga", "Ga", "Ga", "Ga", "Ga", "N", "N", "N", "N", "N", "Ga", "Ga", "Ga", "Ga", "Ga", "N", "N", "N", "N", "N", "Ga", "Ga", "Ga", "Ga", "Ga", "N", "N", "N", "N", "N", "Ga", "Ga", "Ga", "Ga", "Ga", "N", "N", "N", "N", "N", "Ga", "Ga", "Ga", "Ga", "Ga", "N", "N", "N", "N", "N", "Ga", "Ga", "Ga", "Ga", "Ga", "Ga", "N", "Ga", "Ga", "N", "N", "N", "Ga", "N", "Ga", "Ga", "N", "N", "Ga", "Y", "N", "N", "Y", "Ga", "N", "Y", "Y", "In", "In", "N", "Y", "Y", "Y", "In", "Y", "In", "Y", "Y", "Y"], "cartesian_positions_angstrom": [[-7.449, -1.41, -14.646], [-4.943, 1.224, -14.467], [-2.528, 3.405, -14.329], [-0.936, 5.152, -14.168], [-1.951, 0.875, -12.51], [-5.037, -1.321, -12.574], [0.111, 3.79, -12.477], [-1.517, 2.691, -10.842], [-6.343, -0.003, -10.834], [-0.064, 5.461, -10.852], [-3.229, 0.017, -10.762], [-4.785, 2.89, -10.695], [-7.923, -0.989, -10.076], [-6.321, 1.873, -10.079], [-1.654, 4.529, -10.052], [-3.226, 1.911, -10.066], [-4.772, -0.824, -9.885], [-7.955, -0.935, -8.141], [-6.375, 1.84, -8.143], [-1.6, 4.588, -8.131], [-3.184, 1.85, -8.128], [-4.782, -0.896, -8.012], [-7.969, 2.753, -7.472], [-1.583, 2.75, -7.466], [-4.782, 2.754, -7.443], [-6.4, 0.015, -7.431], [-3.163, 0.019, -7.431], [-6.385, 0.005, -5.504], [-3.178, 0.005, -5.504], [-4.782, 2.758, -5.511], [0.001, -0.002, -5.532], [-1.591, 2.76, -5.527], [-0.003, 1.837, -4.861], [-4.781, -0.917, -4.864], [-6.378, 1.845, -4.858], [-1.587, 4.599, -4.862], [-3.184, 1.845, -4.858], [0.0, 1.841, -2.917], [-4.783, -0.92, -2.917], [-6.377, 1.841, -2.917], [-1.594, 4.602, -2.917], [-3.188, 1.841, -2.917], [-6.377, 0.0, -2.277], [-3.188, 0.0, -2.277], [-4.783, 2.761, -2.277], [0.0, 0.0, -2.277], [-1.594, 2.761, -2.277], [-6.377, 0.0, -0.32], [-3.188, 0.0, -0.32], [-4.783, 2.761, -0.32], [0.0, 0.0, -0.32], [-1.594, 2.761, -0.32], [0.0, 1.841, 0.32], [-4.783, -0.92, 0.32], [-6.377, 1.841, 0.32], [-1.594, 4.602, 0.32], [-3.188, 1.841, 0.32], [0.0, 1.841, 2.277], [-4.783, -0.92, 2.277], [-6.377, 1.841, 2.277], [-1.594, 4.602, 2.277], [-3.188, 1.841, 2.277], [-6.377, 0.0, 2.917], [-3.188, 0.0, 2.917], [-4.783, 2.761, 2.917], [0.0, 0.0, 2.917], [-1.594, 2.761, 2.917], [-6.364, -0.035, 4.856], [-3.184, 0.024, 4.989], [-4.795, 2.741, 4.898], [-0.023, 0.011, 4.856], [-1.606, 2.769, 4.948], [0.014, 1.841, 5.485], [-4.79, -0.964, 5.501], [-6.405, 1.813, 5.573], [-1.571, 4.61, 5.412], [-3.22, 1.898, 5.59], [-3.097, 0.054, 7.877], [-4.719, -0.886, 7.544], [-6.283, 0.298, 7.702], [-7.522, 2.632, 7.725], [-3.15, 1.938, 7.652], [-1.421, 4.656, 7.954], [-7.813, -0.945, 7.486], [-1.424, 2.649, 8.265], [-6.205, 1.772, 8.927], [-4.633, 2.962, 8.597], [-1.27, 4.666, 10.211], [-1.288, 2.743, 10.182], [-4.69, 3.326, 10.56], [-6.068, 2.009, 10.804], [-7.392, -0.738, 11.196], [0.173, 5.344, 11.311], [-2.624, -0.063, 11.252], [-2.98, 2.075, 11.57], [-4.279, -0.781, 11.848], [-5.584, 0.605, 11.979], [-1.222, 4.951, 13.107], [-6.0, 1.33, 14.069], [-0.671, 2.097, 14.168], [-3.916, 4.022, 14.652], [0.25, 5.444, 14.83], [-3.14, 1.324, 16.056], [-0.682, 4.158, 16.46], [-6.668, -1.534, 16.379], [-5.773, 1.265, 18.014], [-3.729, 4.15, 18.088], [-1.22, 1.273, 18.443], [-0.768, 3.987, 19.938], [-6.301, -1.853, 20.327], [-3.686, 1.491, 20.404]]}, "structure_relaxed_in_r2scan": {"lattice_angstrom": [[0.0, 5.523, 0.0], [-7.971, -2.761, 0.0], [-4.102, -2.402, 36.406]], "species": ["In", "Ga", "In", "N", "Y", "Y", "Y", "N", "N", "N", "N", "N", "Ga", "Ga", "Ga", "Ga", "Ga", "N", "N", "N", "N", "N", "Ga", "Ga", "Ga", "Ga", "Ga", "N", "N", "N", "N", "N", "Ga", "Ga", "Ga", "Ga", "Ga", "N", "N", "N", "N", "N", "Ga", "Ga", "Ga", "Ga", "Ga", "N", "N", "N", "N", "N", "Ga", "Ga", "Ga", "Ga", "Ga", "N", "N", "N", "N", "N", "Ga", "Ga", "Ga", "Ga", "Ga", "N", "N", "N", "N", "N", "Ga", "Ga", "Ga", "Ga", "Ga", "Ga", "N", "Ga", "Ga", "N", "N", "N", "Ga", "N", "Ga", "Ga", "N", "N", "Ga", "Y", "N", "N", "Y", "Ga", "N", "Y", "Y", "In", "In", "N", "Y", "Y", "Y", "In", "Y", "In", "Y", "Y", "Y"], "cartesian_positions_angstrom": [[-7.312, -1.538, -14.667], [-4.966, 1.331, -14.444], [-2.582, 3.445, -14.3], [-0.904, 5.136, -14.174], [-1.916, 0.884, -12.532], [-5.01, -1.325, -12.613], [0.163, 3.803, -12.55], [-1.528, 2.689, -10.796], [-6.349, -0.002, -10.796], [-0.066, 5.451, -10.832], [-3.22, 0.02, -10.747], [-4.796, 2.888, -10.669], [-7.926, -0.987, -10.088], [-6.333, 1.866, -10.088], [-1.649, 4.528, -10.068], [-3.231, 1.9, -10.078], [-4.774, -0.829, -9.905], [-7.958, -0.939, -8.122], [-6.38, 1.839, -8.123], [-1.602, 4.588, -8.115], [-3.19, 1.849, -8.112], [-4.783, -0.895, -8.011], [-7.973, 2.75, -7.476], [-1.587, 2.748, -7.476], [-4.786, 2.757, -7.455], [-6.4, 0.012, -7.44], [-3.168, 0.018, -7.441], [-6.385, 0.004, -5.498], [-3.18, 0.004, -5.498], [-4.784, 2.759, -5.506], [-0.001, -0.002, -5.52], [-1.592, 2.759, -5.52], [-0.004, 1.837, -4.866], [-4.783, -0.918, -4.87], [-6.38, 1.844, -4.863], [-1.59, 4.598, -4.867], [-3.186, 1.845, -4.864], [0.0, 1.841, -2.917], [-4.783, -0.92, -2.917], [-6.377, 1.841, -2.917], [-1.594, 4.602, -2.917], [-3.188, 1.841, -2.917], [-6.377, 0.0, -2.277], [-3.188, 0.0, -2.277], [-4.783, 2.761, -2.277], [0.0, 0.0, -2.277], [-1.594, 2.761, -2.277], [-6.377, 0.0, -0.32], [-3.188, 0.0, -0.32], [-4.783, 2.761, -0.32], [0.0, 0.0, -0.32], [-1.594, 2.761, -0.32], [0.0, 1.841, 0.32], [-4.783, -0.92, 0.32], [-6.377, 1.841, 0.32], [-1.594, 4.602, 0.32], [-3.188, 1.841, 0.32], [0.0, 1.841, 2.277], [-4.783, -0.92, 2.277], [-6.377, 1.841, 2.277], [-1.594, 4.602, 2.277], [-3.188, 1.841, 2.277], [-6.377, 0.0, 2.917], [-3.188, 0.0, 2.917], [-4.783, 2.761, 2.917], [0.0, 0.0, 2.917], [-1.594, 2.761, 2.917], [-6.352, -0.031, 4.864], [-3.187, 0.016, 4.898], [-4.783, 2.748, 4.88], [-0.009, 0.022, 4.823], [-1.607, 2.739, 4.88], [0.003, 1.849, 5.486], [-4.741, -0.953, 5.536], [-6.396, 1.835, 5.552], [-1.58, 4.593, 5.457], [-3.214, 1.859, 5.595], [-2.969, 0.082, 8.205], [-4.681, -0.845, 7.543], [-6.254, 0.238, 7.758], [-7.641, 2.625, 7.705], [-3.199, 1.951, 7.597], [-1.415, 4.588, 7.37], [-7.836, -0.926, 7.538], [-1.526, 2.8, 8.198], [-6.309, 1.783, 8.902], [-4.676, 2.988, 8.572], [-1.853, 5.023, 10.263], [-1.608, 3.037, 10.134], [-4.909, 3.453, 10.582], [-6.348, 2.192, 10.8], [-7.675, -0.512, 10.992], [-0.132, 5.608, 11.192], [-2.926, 0.044, 11.788], [-3.174, 2.245, 11.613], [-4.646, -0.667, 11.994], [-5.984, 0.73, 12.012], [-1.231, 5.068, 13.106], [-6.114, 1.343, 14.178], [-0.935, 2.202, 14.279], [-4.065, 4.067, 14.783], [0.259, 5.502, 14.914], [-3.334, 1.389, 16.185], [-0.844, 4.315, 16.457], [-6.808, -1.456, 16.469], [-5.97, 1.307, 18.095], [-3.865, 4.193, 18.198], [-1.397, 1.396, 18.555], [-0.842, 4.122, 19.937], [-6.424, -1.644, 20.474], [-3.963, 1.527, 20.475]]}}, {"contact_face": "(0001)", "contact_strains_percent": [2.4, 2.4], "area_angstrom2": 26.4, "formula": "Ga26In4N29Y12", "electron_barrier_eV": 0.89, "hole_barrier_eV": 2.26, "interface_energy_J_per_m2": -0.39, "rough_electron_barrier_at_the_opposite_face_eV": 0.03, "depth_of_the_deepest_atom_whose_bonding_differs_from_the_bulks_angstrom": 5.1, "k_mesh": [6, 6, 1], "largest_force_eV_per_angstrom": 0.041, "relaxation_settled": true, "thickest_mixed_layer_angstrom": 1.6, "contact_atoms": 16, "contact_atoms_over_3.6_angstrom_from_the_semiconductors": 8, "structure_from_the_learned_potential": {"lattice_angstrom": [[0.0, 5.523, 0.0], [-4.783, -2.761, 0.0], [0.536, -1.362, 41.948]], "species": ["Y", "N", "Y", "Y", "N", "N", "N", "Ga", "Ga", "Ga", "N", "N", "N", "Ga", "Ga", "Ga", "N", "N", "N", "Ga", "Ga", "Ga", "N", "N", "N", "Ga", "Ga", "Ga", "N", "N", "N", "Ga", "Ga", "Ga", "N", "N", "N", "Ga", "Ga", "Ga", "N", "N", "N", "Ga", "Ga", "Ga", "N", "Ga", "Ga", "N", "N", "Ga", "N", "Ga", "N", "Ga", "N", "Y", "N", "Y", "In", "Y", "Y", "In", "Y", "Y", "In", "Y", "Y", "In", "Y"], "cartesian_positions_angstrom": [[-1.63, 1.108, -14.419], [-4.404, -0.878, -13.907], [-0.051, 3.636, -12.691], [-3.246, -1.847, -12.311], [-4.739, 2.735, -10.795], [-3.24, -0.027, -10.8], [-1.573, 2.82, -10.787], [-3.143, 1.784, -10.038], [-1.569, -0.859, -10.03], [-0.062, 1.838, -10.01], [-3.176, 1.836, -8.12], [-1.59, -0.909, -8.115], [-0.005, 1.838, -8.103], [-1.595, 2.769, -7.446], [-4.773, 2.759, -7.446], [-3.187, -0.0, -7.444], [-3.188, -0.0, -5.517], [0.004, -0.002, -5.518], [-1.594, 2.764, -5.518], [0.0, 1.841, -4.858], [-1.592, -0.918, -4.856], [-3.186, 1.841, -4.856], [0.0, 1.841, -2.917], [-1.594, -0.92, -2.917], [-3.188, 1.841, -2.917], [-3.188, 0.0, -2.277], [0.0, 0.0, -2.277], [-1.594, 2.761, -2.277], [-3.188, 0.0, -0.32], [0.0, 0.0, -0.32], [-1.594, 2.761, -0.32], [0.0, 1.841, 0.32], [-1.594, -0.92, 0.32], [-3.188, 1.841, 0.32], [0.0, 1.841, 2.277], [-1.594, -0.92, 2.277], [-3.188, 1.841, 2.277], [-3.188, 0.0, 2.917], [0.0, 0.0, 2.917], [-1.594, 2.761, 2.917], [-3.184, 0.008, 4.892], [0.001, 0.022, 4.889], [-1.608, 2.722, 4.85], [0.008, 1.877, 5.506], [-1.594, -0.945, 5.576], [-3.21, 1.835, 5.524], [-0.116, 2.026, 7.547], [-0.247, 0.138, 7.89], [-1.729, 3.236, 7.701], [-3.31, 2.013, 7.583], [-1.689, 4.85, 8.865], [-3.482, 0.266, 8.545], [-3.709, 0.342, 10.477], [-1.906, -0.483, 10.735], [-1.83, 3.498, 11.89], [-5.01, -0.369, 11.813], [-0.727, 0.574, 11.922], [-3.525, 2.082, 11.971], [-3.925, 0.271, 13.416], [-1.797, 4.984, 13.597], [-2.923, 2.734, 15.961], [-4.533, -0.036, 15.484], [-1.337, -0.078, 17.348], [-4.544, -0.096, 19.094], [-2.95, 2.662, 19.169], [-1.357, -0.09, 20.78], [-2.948, 2.67, 22.497], [-4.545, -0.095, 22.431], [-1.379, -0.071, 24.158], [-4.563, -0.019, 25.672], [-2.938, 2.649, 26.071]]}, "structure_relaxed_in_r2scan": {"lattice_angstrom": [[0.0, 5.523, 0.0], [-4.783, -2.761, 0.0], [0.56, -1.38, 42.062]], "species": ["Y", "N", "Y", "Y", "N", "N", "N", "Ga", "Ga", "Ga", "N", "N", "N", "Ga", "Ga", "Ga", "N", "N", "N", "Ga", "Ga", "Ga", "N", "N", "N", "Ga", "Ga", "Ga", "N", "N", "N", "Ga", "Ga", "Ga", "N", "N", "N", "Ga", "Ga", "Ga", "N", "N", "N", "Ga", "Ga", "Ga", "N", "Ga", "Ga", "N", "N", "Ga", "N", "Ga", "N", "Ga", "N", "Y", "N", "Y", "In", "Y", "Y", "In", "Y", "Y", "In", "Y", "Y", "In", "Y"], "cartesian_positions_angstrom": [[-1.702, 1.119, -14.48], [-4.514, -0.931, -13.888], [-0.071, 3.717, -12.87], [-3.251, -1.786, -12.334], [-4.739, 2.735, -10.78], [-3.235, -0.036, -10.744], [-1.579, 2.821, -10.768], [-3.148, 1.791, -10.07], [-1.561, -0.875, -10.04], [-0.062, 1.846, -10.031], [-3.179, 1.836, -8.113], [-1.589, -0.91, -8.097], [-0.01, 1.834, -8.091], [-1.598, 2.765, -7.458], [-4.772, 2.756, -7.456], [-3.19, -0.001, -7.463], [-3.189, -0.001, -5.513], [0.004, -0.002, -5.509], [-1.595, 2.763, -5.51], [0.0, 1.84, -4.867], [-1.594, -0.92, -4.866], [-3.186, 1.839, -4.864], [0.0, 1.841, -2.917], [-1.594, -0.92, -2.917], [-3.188, 1.841, -2.917], [-3.188, 0.0, -2.277], [0.0, 0.0, -2.277], [-1.594, 2.761, -2.277], [-3.188, 0.0, -0.32], [0.0, 0.0, -0.32], [-1.594, 2.761, -0.32], [0.0, 1.841, 0.32], [-1.594, -0.92, 0.32], [-3.188, 1.841, 0.32], [0.0, 1.841, 2.277], [-1.594, -0.92, 2.277], [-3.188, 1.841, 2.277], [-3.188, 0.0, 2.917], [0.0, 0.0, 2.917], [-1.594, 2.761, 2.917], [-3.178, 0.019, 4.887], [0.008, 0.028, 4.889], [-1.601, 2.722, 4.83], [0.014, 1.891, 5.514], [-1.591, -0.948, 5.565], [-3.2, 1.849, 5.533], [-0.08, 2.069, 7.55], [-0.18, 0.199, 7.942], [-1.689, 3.277, 7.703], [-3.279, 2.055, 7.576], [-1.633, 4.89, 8.847], [-3.433, 0.31, 8.562], [-3.679, 0.37, 10.468], [-1.885, -0.475, 10.739], [-1.823, 3.479, 11.838], [-4.992, -0.378, 11.796], [-0.69, 0.552, 11.912], [-3.505, 2.078, 12.03], [-3.907, 0.209, 13.393], [-1.785, 4.939, 13.599], [-2.922, 2.666, 15.894], [-4.539, -0.107, 15.452], [-1.319, -0.087, 17.344], [-4.558, -0.129, 19.058], [-2.968, 2.629, 19.157], [-1.359, -0.102, 20.795], [-2.96, 2.666, 22.522], [-4.548, -0.09, 22.42], [-1.363, -0.083, 24.169], [-4.57, -0.038, 25.706], [-2.95, 2.65, 26.163]]}}, {"contact_face": "(10-10)", "contact_strains_percent": [2.4, -5.9], "area_angstrom2": 35.2, "formula": "Ga32In6N36Y13", "electron_barrier_eV": 1.02, "hole_barrier_eV": 2.13, "interface_energy_J_per_m2": -0.65, "rough_electron_barrier_at_the_opposite_face_eV": 1.4, "depth_of_the_deepest_atom_whose_bonding_differs_from_the_bulks_angstrom": 5.3, "k_mesh": [6, 4, 1], "largest_force_eV_per_angstrom": 0.09, "relaxation_settled": true, "thickest_mixed_layer_angstrom": 1.8, "contact_atoms": 19, "contact_atoms_over_3.6_angstrom_from_the_semiconductors": 10, "structure_from_the_learned_potential": {"lattice_angstrom": [[0.0, 5.523, 0.0], [-6.377, 0.0, 0.0], [-0.904, -3.548, 37.347]], "species": ["Y", "In", "Y", "In", "N", "Y", "Y", "N", "N", "N", "N", "Ga", "Ga", "Ga", "Ga", "N", "N", "N", "N", "Ga", "Ga", "Ga", "Ga", "N", "N", "N", "N", "Ga", "Ga", "Ga", "Ga", "N", "N", "N", "N", "Ga", "Ga", "Ga", "Ga", "N", "N", "N", "N", "Ga", "Ga", "Ga", "Ga", "N", "N", "N", "N", "Ga", "Ga", "Ga", "Ga", "N", "N", "N", "N", "Ga", "Ga", "Ga", "Ga", "Ga", "Ga", "N", "N", "N", "Ga", "Ga", "N", "Y", "Y", "N", "N", "Y", "N", "Y", "In", "Y", "In", "Y", "Y", "Y", "In", "In", "Y"], "cartesian_positions_angstrom": [[-2.91, 6.342, -16.962], [-5.794, 5.62, -15.552], [-3.335, 3.791, -14.862], [-1.61, 1.189, -14.201], [-4.862, 4.526, -13.626], [-4.371, 0.826, -12.443], [-0.21, 3.792, -12.442], [-4.84, 2.705, -10.84], [-6.322, 5.469, -10.819], [-3.218, 0.047, -10.674], [-1.553, 2.823, -10.685], [-3.134, 1.921, -10.04], [-1.637, 4.654, -10.027], [-0.024, 1.786, -10.054], [-4.758, 4.53, -10.027], [-6.372, 1.823, -8.108], [-3.189, 1.86, -8.098], [-1.59, 4.623, -8.091], [-4.78, 4.583, -8.098], [-1.584, 2.769, -7.465], [-3.19, 0.012, -7.462], [-6.37, 5.518, -7.448], [-4.786, 2.75, -7.447], [-3.19, 0.002, -5.514], [-4.784, 2.76, -5.506], [0.004, -0.001, -5.506], [-1.591, 2.762, -5.515], [-4.78, 4.602, -4.865], [0.0, 1.841, -4.864], [-1.594, 4.603, -4.868], [-3.185, 1.842, -4.867], [-4.783, 4.602, -2.917], [0.0, 1.841, -2.917], [-1.594, 4.602, -2.917], [-3.188, 1.841, -2.917], [-3.188, 0.0, -2.277], [-4.783, 2.761, -2.277], [0.0, 0.0, -2.277], [-1.594, 2.761, -2.277], [-3.188, 0.0, -0.32], [-4.783, 2.761, -0.32], [0.0, 0.0, -0.32], [-1.594, 2.761, -0.32], [-4.783, 4.602, 0.32], [0.0, 1.841, 0.32], [-1.594, 4.602, 0.32], [-3.188, 1.841, 0.32], [-4.783, 4.602, 2.277], [0.0, 1.841, 2.277], [-1.594, 4.602, 2.277], [-3.188, 1.841, 2.277], [-3.188, 0.0, 2.917], [-4.783, 2.761, 2.917], [0.0, 0.0, 2.917], [-1.594, 2.761, 2.917], [-3.178, 0.033, 4.954], [-4.797, 2.795, 4.962], [0.032, -0.03, 4.825], [-1.631, 2.73, 4.82], [-4.779, 4.661, 5.632], [-0.038, 1.811, 5.445], [-1.563, 4.571, 5.433], [-3.193, 1.892, 5.625], [-1.264, 3.946, 7.737], [-6.815, 1.214, 7.741], [-3.13, 2.147, 7.656], [-4.816, 4.92, 7.655], [-1.518, 5.546, 8.966], [-4.533, 3.163, 8.442], [-3.437, 5.923, 8.533], [-6.453, 2.765, 8.974], [-5.983, 4.928, 10.066], [-2.09, 2.281, 10.185], [-3.95, 3.608, 10.333], [-4.04, 0.824, 10.381], [-5.231, 2.261, 11.555], [-0.988, 3.544, 11.828], [-3.064, 4.93, 11.881], [-6.483, 5.318, 13.117], [-1.262, 2.566, 13.872], [-4.241, 2.998, 14.414], [-1.945, 5.368, 16.064], [-5.203, 5.697, 15.887], [-3.503, 2.757, 17.332], [-0.355, 2.744, 17.309], [-3.615, 5.534, 18.881], [-0.414, 5.454, 19.321]]}, "structure_relaxed_in_r2scan": {"lattice_angstrom": [[0.0, 5.523, 0.0], [-6.377, 0.0, 0.0], [0.461, -4.011, 37.321]], "species": ["Y", "In", "Y", "In", "N", "Y", "Y", "N", "N", "N", "N", "Ga", "Ga", "Ga", "Ga", "N", "N", "N", "N", "Ga", "Ga", "Ga", "Ga", "N", "N", "N", "N", "Ga", "Ga", "Ga", "Ga", "N", "N", "N", "N", "Ga", "Ga", "Ga", "Ga", "N", "N", "N", "N", "Ga", "Ga", "Ga", "Ga", "N", "N", "N", "N", "Ga", "Ga", "Ga", "Ga", "N", "N", "N", "N", "Ga", "Ga", "Ga", "Ga", "Ga", "Ga", "N", "N", "N", "Ga", "Ga", "N", "Y", "Y", "N", "N", "Y", "N", "Y", "In", "Y", "In", "Y", "Y", "Y", "In", "In", "Y"], "cartesian_positions_angstrom": [[-2.588, 6.655, -17.083], [-5.659, 6.685, -16.568], [-3.563, 3.886, -15.032], [-1.23, 1.201, -14.325], [-4.672, 4.427, -13.412], [-4.336, 0.818, -12.493], [-0.112, 3.753, -12.423], [-4.846, 2.7, -10.786], [-6.314, 5.466, -10.793], [-3.209, 0.063, -10.672], [-1.556, 2.81, -10.702], [-3.144, 1.922, -10.042], [-1.631, 4.65, -10.055], [-0.027, 1.777, -10.047], [-4.744, 4.54, -10.032], [-6.38, 1.822, -8.087], [-3.187, 1.863, -8.087], [-1.592, 4.62, -8.095], [-4.777, 4.586, -8.085], [-1.588, 2.772, -7.467], [-3.188, 0.013, -7.468], [-6.372, 5.514, -7.454], [-4.789, 2.749, -7.453], [-3.189, 0.005, -5.508], [-4.784, 2.76, -5.499], [0.003, -0.001, -5.5], [-1.592, 2.767, -5.507], [-4.78, 4.603, -4.872], [-0.002, 1.842, -4.872], [-1.595, 4.606, -4.873], [-3.186, 1.845, -4.874], [-4.783, 4.602, -2.917], [0.0, 1.841, -2.917], [-1.594, 4.602, -2.917], [-3.188, 1.841, -2.917], [-3.188, 0.0, -2.277], [-4.783, 2.761, -2.277], [0.0, 0.0, -2.277], [-1.594, 2.761, -2.277], [-3.188, 0.0, -0.32], [-4.783, 2.761, -0.32], [0.0, 0.0, -0.32], [-1.594, 2.761, -0.32], [-4.783, 4.602, 0.32], [0.0, 1.841, 0.32], [-1.594, 4.602, 0.32], [-3.188, 1.841, 0.32], [-4.783, 4.602, 2.277], [0.0, 1.841, 2.277], [-1.594, 4.602, 2.277], [-3.188, 1.841, 2.277], [-3.188, 0.0, 2.917], [-4.783, 2.761, 2.917], [0.0, 0.0, 2.917], [-1.594, 2.761, 2.917], [-3.162, 0.019, 4.945], [-4.808, 2.781, 4.951], [0.054, -0.009, 4.82], [-1.646, 2.746, 4.814], [-4.76, 4.645, 5.61], [-0.055, 1.814, 5.482], [-1.542, 4.569, 5.448], [-3.207, 1.88, 5.607], [-0.696, 4.338, 7.687], [-7.288, 1.609, 7.732], [-3.105, 2.006, 7.621], [-4.85, 4.781, 7.634], [-1.474, 5.647, 8.97], [-4.476, 3.069, 8.483], [-3.44, 5.829, 8.555], [-6.433, 2.846, 9.045], [-5.955, 5.041, 10.106], [-2.068, 2.351, 10.281], [-3.896, 3.675, 10.331], [-4.041, 0.877, 10.354], [-5.232, 2.364, 11.513], [-0.99, 3.673, 11.86], [-3.06, 5.012, 11.916], [-6.548, 5.474, 13.021], [-1.093, 2.704, 13.952], [-4.051, 2.616, 14.443], [-1.956, 5.428, 16.222], [-5.152, 5.398, 15.623], [-3.9, 2.648, 17.516], [-0.603, 2.672, 17.226], [-3.213, 5.408, 19.027], [-0.018, 5.444, 19.271]]}}], "notes_on_the_results": {"notes": ["in cells 2 and 3 one or more of the contact's atoms have at least four N neighbours, as in their nitride, which the mixed layer's thickness can miss; the barrier is that of this reacted interface", "in cells 2 and 3 the two interfaces together hold much more N than the semiconductor's formula gives, as the search could add and remove atoms; a real contact with less N to draw on could have another barrier", "in all of its cells the two crystals have mixed, so the interface isn't abrupt: the barrier there is that of the mixed layer found, and not of the contact's own crystal and face, and the interface energy includes the heat of that reaction, as far as this thin cell and short search let it go", "the search could add or remove atoms at the chemical potentials given, as if from a reservoir, and the interface energy includes what that gained; had the two crystals been their only source, with pure elements left over, the same cells would give 0.29 J/m², or less if those elements reacted in turn"]}, "run_times": ["structure search with the learned potential PET-MAD, 3 runs (71 to 111 atoms): 298 to 592 s each on 16 vCPUs (AMD EPYC).", "r²SCAN relaxation in our DFT code, 3 runs (71 to 111 atoms): 178 to 486 s each on 16 vCPUs (AMD EPYC).", "r²SCAN single point in our DFT code (111 atoms): 593 s on 16 vCPUs (Intel Xeon).", "r²SCAN single point in our DFT code, 2 runs (71 to 87 atoms): 78 to 80 s each on 16 vCPUs (AMD EPYC)."]}